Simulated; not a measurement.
{"formula": "DyAs", "space_group": "Fm-3m", "property": "Seebeck coefficient against doping and temperature", "of": {"carriers": "electrons"}, "method": {"name": "Boltzmann equation at a constant relaxation time, on HSE06's bands without spin–orbit coupling, as our own script fitted them to its levels and r²SCAN's", "program": "Our DFT code and BoltzTraP2 26.3.1", "known_error": "In our tests on five undoped semimetals at 300 K, it had the wrong sign in two, and missed the measured coefficients by 8 to 79 μV/K, while it gave another, Fe₂VAl, a false gap of about 1 eV. In later tests with our DFT code on ScAs and WSi₂, whose bands overlap by over 1 eV, it had the right signs, and missed their small coefficients by up to 7 μV/K. Our only test on a doped crystal whose bands overlap by over 0.1 eV in r²SCAN was Cu₃SbSe₄, which is really a semiconductor, and there it missed measured coefficients by up to 370 μV/K. Those tests were with spin–orbit coupling."}, "notes": ["Each mass is that of one parabolic band with as many electrons and the same conductivity or Seebeck coefficient. Those are of the electrons alone, and count the undoped crystal's own among them.", "While one sign of carrier conducts, the coefficient depends on how the relaxation time changes with energy, and not on its length. The second set of values has scattering in proportion to the density of states, which in doped crystals missed measurements by more, nearly always falling short, and sometimes had the wrong sign. Among undoped semimetals it had the measured sign in CoSi, NbP, NbAs, TaAs and ScAs, but on r²SCAN's bands not in Fe₂VAl.", "Doping only moves the Fermi level in the static crystal's bands, which is crude at 10²¹ per cm³. Phonon drag and polarons are left out, and whether the crystal can be so doped or so heated isn't calculated.", "The remaining notes are on the crystal's structure and ground state.", "Dy is calculated as trivalent, with its 4f electrons held in the core, so their moment and levels are left out. Its PAW file is pslibrary's, regenerated with an added f projector that was set by agreement with VASP."], "caution": "Some of these results are doubtful; see the notes after them.", "structure": {"cell": {"a": 5.803}, "sites": [["Dy", "4a", 0, 0, 0], ["As", "4b", 0.5, 0.5, 0.5]], "relaxed_in": "r²SCAN", "starting_structure": "a measured one from the Crystallography Open Database"}, "values": {"net_doping_per_cm3": [1e+18, 1e+19, 1e+20, 1e+21], "seebeck_coefficient_microvolt_per_K": {"300 K": [-6, -6, -7, -13], "600 K": [-10, -11, -13, -25], "900 K": [-13, -14, -17, -36]}, "seebeck_coefficient_with_scattering_by_density_of_states_microvolt_per_K": {"300 K": [-5, -5, -5, -9], "600 K": [-8, -8, -9, -14], "900 K": [-9, -9, -11, -18]}, "conductivity_over_relaxation_time_1e18_per_ohm_m_s": {"300 K": [78, 79, 81, 120], "600 K": [80, 80, 82, 120], "900 K": [82, 82, 84, 120]}, "undoped_seebeck_coefficient_microvolt_per_K": {"300 K": -6, "600 K": -10, "900 K": -13}, "undoped_seebeck_coefficient_with_scattering_by_density_of_states_microvolt_per_K": {"300 K": -5, "600 K": -8, "900 K": -9}, "undoped_conductivity_over_relaxation_time_1e18_per_ohm_m_s": {"300 K": 78, "600 K": 80, "900 K": 82}, "undoped_carriers_of_each_sign_per_cm3": {"300 K": 2.7e+20, "600 K": 2.8e+20, "900 K": 3.1e+20}, "fermi_level_above_the_conduction_band_bottom_eV": {"300 K": [0.32, 0.33, 0.36, 0.65], "600 K": [0.32, 0.33, 0.36, 0.65], "900 K": [0.32, 0.32, 0.36, 0.64]}, "conductivity_mass_in_electron_masses": {"300 K": [0.18, 0.18, 0.18, 0.24], "600 K": [0.18, 0.18, 0.19, 0.25], "900 K": [0.19, 0.19, 0.2, 0.25]}, "seebeck_mass_in_electron_masses": {"300 K": [0.44, 0.44, 0.45, 0.53], "600 K": [0.45, 0.45, 0.46, 0.54], "900 K": [0.46, 0.47, 0.47, 0.55]}, "highest_power_factor_over_relaxation_time_1e10_W_per_m_K2_s": {"300 K": 2.0, "600 K": 7.6, "900 K": 16}, "doping_at_that_power_factor_per_cm3": {"300 K": 1e+21, "600 K": 1e+21, "900 K": 1e+21}, "seebeck_coefficient_at_that_power_factor_microvolt_per_K": {"300 K": -13, "600 K": -25, "900 K": -36}, "overlap_of_these_bands_eV": 0.7}, "ground_state": {"method": "r²SCAN", "program": "our DFT code", "energy_above_hull_meV_per_atom": 0, "magnetic_order_without_4f_moments": "none"}, "notes_on_the_results": {"notes": ["The bands are r²SCAN's, corrected by a fit to HSE06's own levels at 58 k-points. Near the edges the fit misses a point that is left out of it by about 2 meV, on average.", "The bands have an overlap of 0.70 eV, against an overlap of 0.73 eV in r²SCAN. A narrow gap or an overlap can change much with the method, and these results with it. The 4f electrons of Dy are held in the core. That leaves out their moments, which would scatter the carriers, and their levels, which may lie in the gap and trap them.", "Within 0.3 eV of their bottom, the conduction bands have minima at X (3 valleys). Valleys with a barrier of under 15 meV between them count as one.", "These bands leave out spin–orbit coupling, which our DFT code can't give with the PAW files that we made to hold 4f in the core. It would change the coefficient wherever it splits or moves a band's edge. In VASP's r²SCAN, the bands have an overlap of 0.85 eV with it, and an overlap of 0.70 eV without.", "BoltzTraP2 interpolated the bands from 465 k-points that symmetry leaves distinct, and misses further points in and around the overlap by about 3 meV.", "If the real crystal has a gap, even HSE06 may leave it too narrow or closed, since the structure was relaxed without one, which can move the bonds that set it.", "The undoped crystal's own electrons and holes change the coefficient by 10 μV/K or more up to 10²⁰ per cm³ at 300 K, up to 10²⁰ at 600 K and up to 10²¹ at 900 K, and the second set's often at heavier doping and lower temperature too. Those values hang on the overlap, and on giving electrons and holes the same relaxation time.", "The undoped values hang on the overlap, and the coefficient above all on the assumption that electrons and holes have the same relaxation time.", "The highest power factor is sought among the dopings of 10¹⁷ to 10²¹ per cm³ that give the coefficient the carriers' own sign, and leave the Fermi level within 0.5 eV of the overlap. At 300, 600 and 900 K it is still rising at one of those limits. At 300, 600 and 900 K its coefficient is under 100 μV/K in size, so the carriers' own conduction of heat would leave a poor thermoelectric."]}, "run_times": {"this_property": ["Our DFT code, r²SCAN single point with band energies, 6 runs (2 atoms, 1,024 k-points): from 4 s (bands at 6 k-points) to 7 s (bands at 245 k-points) on 4 vCPUs, summing to 35 s.", "Gaussian-process model of a hybrid's correction to the bands, 3 runs: 2 s each on 4 vCPUs (AMD EPYC), summing to 6 s.", "Our DFT code, HSE06 single point with band energies, 2 runs (2 atoms, 5×5×5 k-mesh, light settings): 45 s (bands at 20 k-points) and 1.7 min (bands at 28 k-points) on 16 vCPUs.", "BoltzTraP2, band interpolation and Boltzmann transport (2 atoms, 4 bands, 465 irreducible k-points): 30 s on 4 vCPUs (AMD EPYC).", "BoltzTraP2, band interpolation and search for valleys (2 atoms, 4 bands, 465 irreducible k-points): 42 s on 4 vCPUs (AMD EPYC).", "Together these used 46 vCPU-minutes."]}}